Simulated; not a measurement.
{"formula": "AgInBi2", "space_group": "P4/mmm", "property": "electric field gradients and quadrupole couplings", "method": {"name": "r²SCAN+rVV10", "program": "dft", "known_error": "In our tests on 74 crystals, 83 quadrupole couplings of various elements lay typically 10% from the measured ones, and within 25% four times in five, though small ones can be far off."}, "notes": ["The gradients are for atoms at rest. Vzz is the tensor's principal value of largest size. A coupling is the size of eQVzz/h, for the isotope's tabulated quadrupole moment Q (Stone, IAEA, INDC(NDS)-0833, 2021, and for Bi arXiv:2503.19488). The gradients are calculated with harder PAW data than usual, which can change the gradients at elements other than Bi by about a tenth.", "Spin–orbit coupling is left out, which can move the gradients at and beside In and Bi. In our tests it moved some heavy elements' by next to nothing, and Bi's in Bi₂Se₃ by over half."], "caution": "Some of these results are doubtful; see the notes after them.", "values": {"sites": {"Ag": {"Vzz_1e21_V_per_m2": -1.25, "asymmetry": 0.0}, "In": {"Vzz_1e21_V_per_m2": 0.47, "asymmetry": 0.0, "isotope": "115In", "quadrupole_coupling_size_MHz": 8.81, "highest_NQR_line_MHz": 1.47}, "Bi": {"Vzz_1e21_V_per_m2": -8.69, "asymmetry": 0.0, "Vzz_axis": "along c", "isotope": "209Bi", "quadrupole_coupling_size_MHz": 88.7, "highest_NQR_line_MHz": 14.8}}}, "structure": {"cell": {"a": 3.427, "c": 9.036}, "sites": [["Ag", "1a", 0, 0, 0], ["In", "1b", 0, 0, 0.5], ["Bi", "2h", 0.5, 0.5, 0.2215]], "relaxed_in": "r²SCAN+rVV10", "starting_structure": "a calculated one from the Alexandria database"}, "ground_state": {"method": "r²SCAN+rVV10", "program": "dft", "energy_above_hull_meV_per_atom": 155, "magnetic_order": "none"}, "notes_on_the_results": {"notes": ["By Löwdin's projections, Bi's p orbital along the axis of Vzz holds 1.12 electrons, and the two across it 1.05 each on average. These counts move charge from anions to cations, so they compare only between sites with like neighbours, and to about 0.03 electron. In our tests an imbalance of under 0.2 electron followed the gradient poorly.", "At Ag and In, a coarser mesh of k-points may change the gradient by up to a quarter, or by 0.04 × 10²¹ V/m² where it is small."]}, "run_times": {"this_property": ["r²SCAN+rVV10 single point with electric field gradients, 2 runs (4 atoms, 800 eV cutoff): 19 s (3,888 k-points) and 52 s (9,522 k-points) on 16 vCPUs.", "r²SCAN+rVV10 single point (4 atoms, 1,960 k-points): 25 s on 4 vCPUs (AMD EPYC).", "Together these used 21 vCPU-minutes."]}}